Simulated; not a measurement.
{"formula": "KNa(O2)3", "space_group": "P-1", "property": "band gap and magnetic moments under pressure", "method": {"name": "r²SCAN, from cells of slightly less and more volume with the shape and atoms relaxed, at 0 K", "program": "dft", "known_error": "In our tests of r²SCAN on nine mostly stiff crystals without moments, the gap's dE/d ln V was on average 1.0 eV from the measured one and its dE/dP 7 meV per GPa, though a soft crystal's error per GPa can be many times that, and those tests say nothing of a magnet's slopes."}, "notes": ["The remaining notes are on the crystal's structure and ground state.", "Where the moments lie on non-metals, the gap in r²SCAN can be far narrower than a hybrid functional's.", "r²SCAN can choose the wrong magnetic order, or give one to a crystal that really has none."], "caution": "Some of these results are doubtful; see the notes after them.", "structure": {"cell": {"a": 4.288, "b": 4.648, "c": 6.133, "alpha": 86.48, "beta": 84.87, "gamma": 71.22}, "sites": [["K", "1a", 0, 0, 0], ["Na", "1h", 0.5, 0.5, 0.5], ["O", "2i", 0.1572, 0.1803, 0.592], ["O", "2i", 0.1774, 0.1824, 0.3838], ["O", "2i", 0.446, 0.4525, 0.9162]], "relaxed_in": "r²SCAN", "starting_structure": "a calculated one from the Alexandria database"}, "values": {"gap_slope_with_pressure_meV_per_GPa": -36.2, "gap_slope_with_log_volume_eV": 0.77, "least_direct_gap_slope_with_log_volume_eV": 0.47, "log_moment_slope_with_log_volume": 0.13, "hydrostatic_bulk_modulus_GPa": 21.2}, "ground_state": {"method": "r²SCAN", "program": "dft", "energy_above_hull_meV_per_atom": 19, "band_gap_eV": 0.21, "magnetic_order": "antiferromagnetic"}, "notes_on_the_results": {"notes": ["With 1% less and more volume (steps of 0.01 in ln V), and the shape and atoms relaxed, in the same magnetic order, the pressure changes by +0.21 and −0.21 GPa, which is a bulk modulus of 21.2 GPa. Each 1% of volume changes a by 1.60%, b by −0.91% and c by 0.28%, and the angles too.", "The r²SCAN gap changes by −9 meV when squeezed and by +6 meV when stretched, so dE/d ln V is 0.77 eV and dE/dP is −36.2 meV per GPa.", "The least direct gap changes by −5 meV when squeezed and by +5 meV when stretched, so its dE/d ln V is 0.47 eV and its dE/dP is −22.3 meV per GPa.", "The integral of the spin density's size, which is 0.50 μB per atom, changes by −0.12% when squeezed and by +0.14% when stretched, so d ln m/d ln V is 0.13.", "Its elastic constants didn't settle whether the structure is mechanically stable, and these results are for it with its symmetry kept.", "A slope of under 1 eV in the volume is within the method's error, so even its sign is unsure.", "The remaining notes are on the crystal's structure and ground state.", "Started from a learned potential's guess instead, DFT relaxes the crystal into another form, with space group P-1 and 14.22 Å³ per atom, which is 18 meV per atom lower.", "Another structure of this formula, one from Alexandria in space group P-1 too, with much the same sites, lies 18 meV per atom below the crystal."]}, "run_times": {"this_property": ["r²SCAN relaxation in a fixed cell, 11 runs (16 atoms, 168 k-points, spin-polarised): from 12 s (3 steps) to 38 s (2 steps) on 16 vCPUs, summing to 3.3 min.", "r²SCAN single point with band energies, 3 runs (16 atoms, 168 k-points, spin-polarised): from 15 s (bands at 300 k-points) to 22 s (bands at 276 k-points) on 16 vCPUs, summing to 52 s.", "Together these used 67 vCPU-minutes."]}}